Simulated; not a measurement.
{"material": "A monolayer of NbOBr₂, of NbOI₂'s type, at −2% strain along x (with y held)", "series": ["A monolayer of NbOBr₂: the strain along x (with y held) changes"], "method": "Plane-wave PAW DFT in VASP, with static nuclei and a dipole correction, for a free-standing layer. It's relaxed in r²SCAN+rVV10 at 700 eV and 8×6 k-points, and everything is relaxed again in each of r²SCAN, PBEsol and LDA. The strain is from each method's own relaxed lattice (positive is tensile), and is held. No larger cell was tried, so an antipolar or other form could lie lower. HSE06 gives single points on the r²SCAN+rVV10 structures, at 450 eV and 6×4 k-points. Levels are generalised Kohn–Sham ones, on the mesh and the lines of symmetry, or for HSE06 on its mesh and at the main method's edges and valleys. Spin–orbit coupling is left out unless it's named, and starts with spin were tried in r²SCAN+rVV10. The layer's type of structure is assumed, and it may never have been made in that form. The polar form is tested by shaking it and relaxing it again without symmetry, in one cell. A reversal is the same in every cell, on the polar form's lattice. Its path is a climbing-image elastic band without symmetry, by way of the lowest of several forms that lie midway between the polarities. Any other of those that lies under that band's top gets a band too, and the lowest top, to within 1%, is the barrier. It's tested for a lower way beside it, by its curvatures or, if it's a midway form, by a shake. HSE06's barrier is only the highest of its energies at the summits and wells of r²SCAN+rVV10's path, and not its own saddle's. Real layers switch by nuclei and moving walls, so the barrier gives no coercive field or Curie temperature. The FFT grids are set by hand, so that compared runs share them, and VASP warns wherever one is under its accurate size.", "definitions": "The layer has metal–oxygen chains along x, which halogens bridge along y, in a rectangular cell of 8 atoms. Its polar shift is the metals' along x, from midway between their oxygens. The pairing is the difference between the long and short metal–metal distances along y. The polarisation is the dipole per area, from Berry phases on the straight way from no shift, and the effective charge is a metal's share of that dipole over the shift.", "known_errors": ["Against measurements, r²SCAN+rVV10's mean absolute error, as a share of their mean, is 0.4% for lattice constants (16 values; 8% in changes between like cases, with 15 of 16 the right way; mark met); 21% for polar displacements in the types of NbOI₂ and CuInP₂S₆ (8 values, mostly too low; 33% in changes between like cases, with 5 of 5 the right way; mark missed); 5% for the metals' pairing in NbOI₂'s type (3 values, mostly too high; 16% in changes between like cases, with 3 of 3 the right way; mark met); and it's right on whether one cell is polar, antipolar or centred for 17 of 17 compounds (mark met). The marks are our own, and were set beforehand. Nearly all those measurements are of bulk crystals, and some at room temperature. They don't include the lattices of SnS, SnSe, GeS or GeSe, on which the methods differ far more.", "Polarisations and barriers weren't checked against measurements. In an early sample of these monolayers, r²SCAN+rVV10's barriers differ from the RPA's by 4.6% (4 cases, mostly above, and 8% at worst). A barrier depends steeply on the lattice. Repeats with other shakes and four times the search found no lower form, and moved the relaxed barriers by up to 0.2 meV a cell in SnS, GeSe and In₂Se₃, and 2.5 meV (0.9%) in CuInP₂S₆.", "In an early sample, Quantum ESPRESSO differs from VASP by 0.1% (2 cases, mostly below, and 0.8% at worst) in the polarisation, and 3.0% (2 cases, and 47% at worst) in the barrier. Each such percentage is the sum of the differences' sizes over the sum of the values'. A later case can differ by more than the sample's worst.", "Band edges and gaps weren't checked against measurements. These methods' gaps, HSE06's included, are usually under a free layer's quasiparticle gap."], "verdict": {"r²SCAN+rVV10": "It has no polar well of 0.1 meV a cell or more.", "r²SCAN": "It has no polar well of 0.1 meV a cell or more.", "PBEsol": "It has no polar well along x. When shaken it falls by 3.1 meV a cell, to a form whose shift is 0.00 Å in size. So no barrier is given.", "LDA": "It has no polar well along x. When shaken it falls by 16.5 meV a cell, to a form whose shift is 0.00 Å in size. So no barrier is given.", "methods_agree_on_whether_it_has_a_stable_polar_form": "yes"}, "form_relaxed_from_a_polar_start": {"r²SCAN+rVV10": {"lattice_A": [3.792, 6.999], "thickness_A": 4.21, "polar_shift_A": 0.001, "pairing_A": 1.006}, "r²SCAN": {"lattice_A": [3.808, 7.033], "thickness_A": 4.21, "polar_shift_A": 0.016, "pairing_A": 1.016}, "PBEsol": {"lattice_A": [3.786, 6.966], "thickness_A": 4.17, "polar_shift_A": -0.001, "pairing_A": 0.976}, "LDA": {"lattice_A": [3.738, 6.903], "thickness_A": 4.15, "polar_shift_A": 0.0, "pairing_A": 0.958}, "r²SCAN+rVV10_bonds_A": ["Nb: 2 O at 1.90, 2 Br at 2.59, 2 Br at 2.69"], "tension_along_x_and_y_N_per_m": {"r²SCAN+rVV10": [-3.1, -0.07], "r²SCAN": [-2.48, -0.1], "PBEsol": [-3.19, -0.05], "LDA": [-4.53, 0.05]}, "gap_eV": {"r²SCAN+rVV10": 1.046, "r²SCAN": 0.998, "PBEsol": 0.716, "PBEsol with spin–orbit coupling": 0.71, "LDA": 0.683, "HSE06": 1.756}, "valence_and_conduction_edges_against_the_vacuum_above_eV": {"r²SCAN+rVV10": [-6.004, -4.957], "r²SCAN": [-5.988, -4.99], "PBEsol": [-5.675, -4.959], "PBEsol with spin–orbit coupling": [-5.666, -4.956], "LDA": [-5.873, -5.19], "HSE06": [-6.457, -4.701]}, "their_places": {"r²SCAN+rVV10": ["X", "Y"], "PBEsol with spin–orbit coupling": ["0.08 of the way from X to S", "Γ"], "HSE06": ["X", "Y"]}}, "other_forms'_energies_on_that_lattice_meV_per_cell": {"with no polar shift": {"r²SCAN+rVV10": 0.0, "r²SCAN": 0.01, "PBEsol": 0.0, "LDA": 0.0}, "with the cell's two metals shifted opposite ways": {"r²SCAN+rVV10": "relaxes to no shift", "r²SCAN": "relaxes to no shift", "PBEsol": "relaxes to no shift", "LDA": "relaxes to no shift"}}, "r²SCAN+rVV10_structure_relaxed_from_a_polar_start": {"cell_A": [[3.7918, 0.0, 0.0], [0.0, 6.9988, 0.0], [0.0, 0.0, 19.0]], "fractional_positions": {"Nb": "0.0130 0.7859 0.5000; 0.0130 0.2141 0.5000", "O": "0.5127 0.7733 0.5000; 0.5127 0.2267 0.5000", "Br": "0.0126 0.0000 0.6109; 0.0126 0.0000 0.3891; 0.0126 0.5000 0.5943; 0.0126 0.5000 0.4057"}}, "run_times": ["r²SCAN+rVV10 relaxation in VASP, 6 runs (8 atoms): 372 to 2,372 s each on 16 vCPUs (AMD EPYC, Intel Xeon).", "r²SCAN+rVV10 single point and bands in VASP (8 atoms): 592 s on 32 vCPUs (Intel Xeon).", "r²SCAN+rVV10 relaxation in VASP, 3 runs (8 atoms): 328 to 1,954 s each on 32 vCPUs (AMD EPYC, Intel Xeon).", "r²SCAN relaxation in VASP, 3 runs (8 atoms): 323 to 1,747 s each on 16 vCPUs (AMD EPYC, Intel Xeon).", "r²SCAN single point and bands in VASP (8 atoms): 548 s on 32 vCPUs (AMD EPYC).", "r²SCAN relaxation in VASP, 3 runs (8 atoms): 207 to 1,864 s each on 32 vCPUs (AMD EPYC, Intel Xeon).", "PBEsol relaxation in VASP, 5 runs (8 atoms): 141 to 1,018 s each on 16 vCPUs (AMD EPYC, Intel Xeon).", "PBEsol single point and bands in VASP (8 atoms): 215 s on 32 vCPUs (Intel Xeon).", "PBEsol single point and bands with spin–orbit coupling in VASP (8 atoms): 1,057 s on 32 vCPUs (Intel Xeon).", "LDA relaxation in VASP, 5 runs (8 atoms): 121 to 1,437 s each on 16 vCPUs (AMD EPYC).", "LDA single point and bands in VASP (8 atoms): 247 s on 32 vCPUs (AMD EPYC).", "HSE06 single point in VASP (8 atoms): 901 s on 32 vCPUs (AMD EPYC).", "r²SCAN+rVV10 single points with spin in VASP (8 atoms): 1,709 s on 16 vCPUs (Intel Xeon)."]}